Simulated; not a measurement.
{"series": "Ions by the loss of I from SiMe₃₋ₙIₙ, in the gas", "what_changes": "the number of Me ligands that I replaces, n", "about": "These values are gathered from the members' own records, and the series may have further members that aren't given here. A pair of members is compared in the methods that have both. The methods disagree on it if two put it in opposite orders, each by more than any stated margin, and it's otherwise too close to tell if one is within that margin. Signs are counted likewise. A percentage is null where the mean size is within the margin. Agreement between methods doesn't show that they're right.", "quantities": [{"quantity": "the threshold at 0 K of dissociative attachment, with the electron on what is lost, in eV", "methods_and_checks": ["A threshold is the least energy that an electron has to bring for the parts at rest, with no barrier or resonance calculated, and a negative one means that the step gives out energy. Single points in PySCF, in a triple-zeta basis with diffuse functions (quadruple zeta for CCSD(T)), on ωB97X-D3(BJ) structures, with a shared spin–orbit shift and, unless the value is vertical, zero-point energy. A member may never have been made. Each ion has the lowest form that any start reached. Other isomers weren't searched for, and may lie lower. Thresholds of attachment aren't checked against measurements."], "members": [{"member": "e⁻ + SiMe2I → SiMe2 + I⁻", "ωB97M-V": -0.77, "PBE0-D3(BJ)": -0.37, "r²SCAN-D4": -0.33, "B2GP-PLYP-D3(BJ)": -0.49, "CCSD(T)": -0.69}, {"member": "e⁻ + SiMeI2 → SiMeI + I⁻", "ωB97M-V": -1.17, "PBE0-D3(BJ)": -0.8, "r²SCAN-D4": -0.76, "B2GP-PLYP-D3(BJ)": -0.9, "CCSD(T)": -1.1}, {"member": "e⁻ + SiI3 → SiI2 + I⁻", "ωB97M-V": -1.54, "PBE0-D3(BJ)": -1.2, "r²SCAN-D4": -1.2, "B2GP-PLYP-D3(BJ)": -1.29, "CCSD(T)": -1.48}], "agreement": {"margin": 0.05, "all methods": {"on_each_member's_sign": {"agree": 3, "disagree": 0}, "on_each_pair's_order": {"agree": 3, "disagree": 0}}, "PBE0-D3(BJ) against ωB97M-V": {"on_each_member's_sign": {"agree": 3, "disagree": 0}, "on_each_pair's_order": {"agree": 3, "disagree": 0}, "mean_difference": 0.37, "mean_absolute_difference_as_percent_of_the_mean_size": 31.9, "mean_absolute_difference_in_changes_between_members_as_percent_of_their_mean_size": 7.8}, "r²SCAN-D4 against ωB97M-V": {"on_each_member's_sign": {"agree": 3, "disagree": 0}, "on_each_pair's_order": {"agree": 3, "disagree": 0}, "mean_difference": 0.397, "mean_absolute_difference_as_percent_of_the_mean_size": 34.2, "mean_absolute_difference_in_changes_between_members_as_percent_of_their_mean_size": 13.0}, "B2GP-PLYP-D3(BJ) against ωB97M-V": {"on_each_member's_sign": {"agree": 3, "disagree": 0}, "on_each_pair's_order": {"agree": 3, "disagree": 0}, "mean_difference": 0.267, "mean_absolute_difference_as_percent_of_the_mean_size": 23.0, "mean_absolute_difference_in_changes_between_members_as_percent_of_their_mean_size": 3.9}, "CCSD(T) against ωB97M-V": {"on_each_member's_sign": {"agree": 3, "disagree": 0}, "on_each_pair's_order": {"agree": 3, "disagree": 0}, "mean_difference": 0.07, "mean_absolute_difference_as_percent_of_the_mean_size": 6.0, "mean_absolute_difference_in_changes_between_members_as_percent_of_their_mean_size": 2.6}}}, {"quantity": "the threshold at 0 K of dissociative ionisation, in eV", "methods_and_checks": ["A threshold is the least energy that an electron has to bring for the parts at rest, with no barrier or resonance calculated, and a negative one means that the step gives out energy. Single points in PySCF, in a triple-zeta basis with diffuse functions (quadruple zeta for CCSD(T)), on ωB97X-D3(BJ) structures, with a shared spin–orbit shift and, unless the value is vertical, zero-point energy. A member may never have been made. Each ion has the lowest form that any start reached. Other isomers weren't searched for, and may lie lower. The check that follows covers only the members that are marked as within it. On 16 measured thresholds of dissociative ionisation (of halomethanes, three hydrides and three carbonyls), ωB97M-V is off by a mean of 0.25 eV (2.1%), which passes the limit of 3% that was set beforehand, as do its trends."], "members": [{"member": "e⁻ + SiMe2I → SiMe2⁺ + I + 2 e⁻", "ωB97M-V": 9.9, "PBE0-D3(BJ)": 10.16, "r²SCAN-D4": 10.16, "B2GP-PLYP-D3(BJ)": 10.06, "CCSD(T)": 10.09}, {"member": "e⁻ + SiMeI2 → SiMeI⁺ + I + 2 e⁻", "ωB97M-V": 10.06, "PBE0-D3(BJ)": 10.28, "r²SCAN-D4": 10.24, "B2GP-PLYP-D3(BJ)": 10.17, "CCSD(T)": 10.14}, {"member": "e⁻ + SiI3 → SiI2⁺ + I + 2 e⁻", "ωB97M-V": 10.14, "PBE0-D3(BJ)": 10.34, "r²SCAN-D4": 10.27, "B2GP-PLYP-D3(BJ)": 10.21, "CCSD(T)": 10.14}], "agreement": {"margin": 0.05, "all methods": {"on_each_member's_sign": {"agree": 3, "disagree": 0}, "on_each_pair's_order": {"agree": 0, "disagree": 0, "too_close_to_tell": 3}}, "PBE0-D3(BJ) against ωB97M-V": {"on_each_member's_sign": {"agree": 3, "disagree": 0}, "on_each_pair's_order": {"agree": 3, "disagree": 0}, "mean_difference": 0.227, "mean_absolute_difference_as_percent_of_the_mean_size": 2.3, "mean_absolute_difference_in_changes_between_members_as_percent_of_their_mean_size": 25.0}, "r²SCAN-D4 against ωB97M-V": {"on_each_member's_sign": {"agree": 3, "disagree": 0}, "on_each_pair's_order": {"agree": 2, "disagree": 0, "too_close_to_tell": 1}, "mean_difference": 0.19, "mean_absolute_difference_as_percent_of_the_mean_size": 1.9, "mean_absolute_difference_in_changes_between_members_as_percent_of_their_mean_size": 54.2}, "B2GP-PLYP-D3(BJ) against ωB97M-V": {"on_each_member's_sign": {"agree": 3, "disagree": 0}, "on_each_pair's_order": {"agree": 2, "disagree": 0, "too_close_to_tell": 1}, "mean_difference": 0.113, "mean_absolute_difference_as_percent_of_the_mean_size": 1.1, "mean_absolute_difference_in_changes_between_members_as_percent_of_their_mean_size": 37.5}, "CCSD(T) against ωB97M-V": {"on_each_member's_sign": {"agree": 3, "disagree": 0}, "on_each_pair's_order": {"agree": 0, "disagree": 0, "too_close_to_tell": 3}, "mean_difference": 0.09, "mean_absolute_difference_as_percent_of_the_mean_size": 0.9, "mean_absolute_difference_in_changes_between_members_as_percent_of_their_mean_size": 79.2}}}, {"quantity": "the threshold at 0 K of dissociative attachment, with the electron on what remains, in eV", "methods_and_checks": ["A threshold is the least energy that an electron has to bring for the parts at rest, with no barrier or resonance calculated, and a negative one means that the step gives out energy. Single points in PySCF, in a triple-zeta basis with diffuse functions (quadruple zeta for CCSD(T)), on ωB97X-D3(BJ) structures, with a shared spin–orbit shift and, unless the value is vertical, zero-point energy. A member may never have been made. Each ion has the lowest form that any start reached. Other isomers weren't searched for, and may lie lower. Thresholds of attachment aren't checked against measurements."], "members": [{"member": "e⁻ + SiMe2I → SiMe2⁻ + I", "ωB97M-V": 1.84, "PBE0-D3(BJ)": 2.05, "r²SCAN-D4": 2.02, "B2GP-PLYP-D3(BJ)": 2.01, "CCSD(T)": 1.8}, {"member": "e⁻ + SiMeI2 → SiMeI⁻ + I", "ωB97M-V": 0.65, "PBE0-D3(BJ)": 0.89, "r²SCAN-D4": 0.88, "B2GP-PLYP-D3(BJ)": 0.85, "CCSD(T)": 0.64}, {"member": "e⁻ + SiI3 → SiI2⁻ + I", "ωB97M-V": -0.33, "PBE0-D3(BJ)": -0.09, "r²SCAN-D4": -0.1, "B2GP-PLYP-D3(BJ)": -0.11, "CCSD(T)": -0.32}], "agreement": {"margin": 0.05, "all methods": {"on_each_member's_sign": {"agree": 3, "disagree": 0}, "on_each_pair's_order": {"agree": 3, "disagree": 0}}, "PBE0-D3(BJ) against ωB97M-V": {"on_each_member's_sign": {"agree": 3, "disagree": 0}, "on_each_pair's_order": {"agree": 3, "disagree": 0}, "mean_difference": 0.23, "mean_absolute_difference_as_percent_of_the_mean_size": 24.5, "mean_absolute_difference_in_changes_between_members_as_percent_of_their_mean_size": 1.4}, "r²SCAN-D4 against ωB97M-V": {"on_each_member's_sign": {"agree": 3, "disagree": 0}, "on_each_pair's_order": {"agree": 3, "disagree": 0}, "mean_difference": 0.213, "mean_absolute_difference_as_percent_of_the_mean_size": 22.7, "mean_absolute_difference_in_changes_between_members_as_percent_of_their_mean_size": 2.3}, "B2GP-PLYP-D3(BJ) against ωB97M-V": {"on_each_member's_sign": {"agree": 3, "disagree": 0}, "on_each_pair's_order": {"agree": 3, "disagree": 0}, "mean_difference": 0.197, "mean_absolute_difference_as_percent_of_the_mean_size": 20.9, "mean_absolute_difference_in_changes_between_members_as_percent_of_their_mean_size": 2.3}, "CCSD(T) against ωB97M-V": {"on_each_member's_sign": {"agree": 3, "disagree": 0}, "on_each_pair's_order": {"agree": 3, "disagree": 0}, "mean_difference": -0.0133, "mean_absolute_difference_as_percent_of_the_mean_size": 2.1, "mean_absolute_difference_in_changes_between_members_as_percent_of_their_mean_size": 2.3}}}]}